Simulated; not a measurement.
{"formula": "NbRu5Si4", "space_group": "P4/mmm", "property": "relaxed structure and formation energy", "method": {"name": "r²SCAN", "program": "dft", "known_error": "On alloys and other crystals with few anions or none in our tests, it missed measured formation enthalpies by 0.05 eV per atom and volumes by 1.5% on average. Its competing phases and elements may have used one too. Put on one zero, their energies agreed within 0.13 meV per atom in nine of ten, but about one magnetic run in fifty ended in another state."}, "notes": ["A learned potential took the relaxation's first steps, and DFT finished it. No distortion of lower symmetry was looked for, except any that an order of spins or orbitals brings, so the crystal may be unstable against one.", "The hull is built from a list of measured and predicted phases of these elements, in the same method. Most of those were relaxed by a learned potential and then loosely by DFT, which in a few left the potential's cell as it was.", "In our tests the cohesive energies of 22 transition metals missed by 0.4 eV per atom on average, and a compound carries its elements' errors in proportion.", "The states at the Fermi level are averaged over about 0.1 eV.", "A label such as Ru1 counts that element's sites, in the structure's order.", "The formation energy is relative to bcc Nb, hcp Ru and diamond Si.", "Our list of phases has no other structure of this formula, so none was compared."], "structure": {"cell": {"a": 2.908, "c": 15.391}, "sites": [["Nb", "1a", 0, 0, 0], ["Ru", "1d", 0.5, 0.5, 0.5], ["Ru", "2h", 0.5, 0.5, 0.1249], ["Ru", "2h", 0.5, 0.5, 0.3123], ["Si", "2g", 0, 0, 0.2109], ["Si", "2g", 0, 0, 0.4042]], "relaxed_in": "r²SCAN", "before_relaxation": {"source": "a calculated one from the Alexandria database", "space_group": "P4/mmm", "cell": {"a": 2.938, "c": 15.43}, "sites": [["Nb", "1a", 0, 0, 0], ["Ru", "1d", 0.5, 0.5, 0.5], ["Ru", "2h", 0.5, 0.5, 0.1232], ["Ru", "2h", 0.5, 0.5, 0.3111], ["Si", "2g", 0, 0, 0.2106], ["Si", "2g", 0, 0, 0.404]]}}, "values": {"formation_energy_eV_per_atom": -0.607, "energy_above_hull_meV_per_atom": 20, "cohesive_energy_eV_per_atom": 6.27, "band_gap_eV": 0.0, "states_at_fermi_level_per_eV_per_atom": 0.35, "unenhanced_sommerfeld_coefficient_mJ_per_K2_per_mol_of_atoms": 0.83, "density_g_per_cm3": 9.07, "volume_Å3_per_atom": 13.01, "magnetic_order": "none", "dimensions_of_bonding": 3, "is_polar": false, "nearest_neighbours_Å": {"Ru–Si": 2.45, "Nb–Ru": 2.81}, "neighbours": {"Nb": "8 Ru at 2.81 Å and 4 Nb at 2.91 Å", "Ru1": "8 Si at 2.53 Å and 6 Ru (2 at 2.89 and 4 at 2.91 Å)", "Ru2": "4 Si at 2.45 Å, 4 Nb at 2.81 Å and 5 Ru (1 at 2.88 and 4 at 2.91 Å)", "Ru3": "8 Si (4 at 2.50 and 4 at 2.58 Å) and 6 Ru (1 at 2.88, 1 at 2.89 and 4 at 2.91 Å)", "Si1": "8 Ru (4 at 2.45 and 4 at 2.58 Å) and 5 Si (4 at 2.91 and 1 at 2.98 Å)", "Si2": "8 Ru (4 at 2.50 and 4 at 2.53 Å) and 6 Si (4 at 2.91, 1 at 2.95 and 1 at 2.98 Å)"}, "shortest_distances_of_other_pairs_Å": {"Nb–Si": 3.25}, "lowest_mixture_of_other_formulas": [{"formula": "RuSi", "space_group": "P2_13", "share_of_atoms": 0.65, "formation_energy_eV_per_atom": -0.66, "structure_is_from": "the Materials Project"}, {"formula": "Nb2Ru5Si", "space_group": "Pbam", "share_of_atoms": 0.2, "formation_energy_eV_per_atom": -0.443, "structure_is_by_analogy": true}, {"formula": "NbRuSi", "space_group": "Pnma", "share_of_atoms": 0.15, "formation_energy_eV_per_atom": -0.732, "structure_is_by_analogy": true}], "energy_above_that_mixture_meV_per_atom": 20}, "notes_on_the_results": {"notes": ["The relaxed crystal is itself among the listed phases, one from Alexandria.", "No lower state came from starting with parallel or opposed spins."]}, "run_times": {"relaxation_and_ground_state": ["The learned potential PET-MAD, first guess at the structure, which DFT may not use (10 atoms): 13 s on 4 vCPUs (AMD EPYC).", "r²SCAN single point, 6 runs (10 atoms): from 7 s (288 k-points, light settings) to 13 s (676 k-points) on 4 vCPUs (AMD EPYC), summing to 65 s.", "r²SCAN single point, 4 runs (20 atoms, 144 k-points, spin-polarised, light settings): 12 to 27 s each on 16 vCPUs, summing to 68 s.", "r²SCAN relaxation, 2 runs (10 atoms, 5 steps): 9 s (324 k-points) and 16 s (676 k-points) on 16 vCPUs (AMD EPYC).", "r²SCAN single point with band energies (10 atoms, 392 k-points, bands at 175 k-points): 16 s on 16 vCPUs (AMD EPYC).", "Together these used 34 vCPU-minutes."]}}